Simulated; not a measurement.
{"formula": "CeOs4P12", "space_group": "Im-3", "property": "the thermal expansion, the Grüneisen parameter, and the volume and bulk modulus when warm", "method": {"name": "quasi-harmonic phonons, starting from the crystal as relaxed in r²SCAN", "program": "The DFT code; the learned potential PET-OMat", "settings": {"functional": "PBEsol", "axes": false}, "run_in": "PBEsol", "by_quantity": ["bulk modulus: PBEsol, Reuss's bound at 300 K, on the crystal relaxed again in that", "Grüneisen parameter, linear thermal expansion: PBEsol, quasi-harmonic to first order, at 300 K, on the crystal relaxed again in that", "heat capacity: PBEsol, quasi-harmonic to first order, at constant pressure, with the electrons' part, if any, at 300 K, on the crystal relaxed again in that", "mean linear thermal expansion: PBEsol, quasi-harmonic to first order, on the crystal relaxed again in that"], "in_general": "Phonons at a few wavevectors are calculated with the crystal pulled and pushed, after relaxing it in the chosen functional. Grüneisen's relation gives the expansion, at the volume of 0 K. Further anharmonicity and magnetic disorder are left out. For 50 simple crystals at 300 K, PBEsol and r²SCAN were typically 5–10% off measurement, and one time in ten a quarter off (Adachi, 2009; Corruccini and Gniewek, 1961; others). The DFT code gives the forces and stresses. Our own scripts take the compliance and the phonons by finite differences, and sum over the modes. Learned potentials, on structures that they relaxed, usually guide the choice of wavevectors and swelling.", "caveats": ["Learned potentials only chose its wavevectors and screened its stability.", "This first-order formula was chosen here over the full quasi-harmonic one because it matched measured expansions better, and this crystal may have been among those compared."]}, "values": {"mean_linear_thermal_expansion_at_300_K_by_PBEsol_in_10⁻⁶/K": 5.7, "mean_linear_thermal_expansion_from_300_to_1000_K_by_PBEsol_in_10⁻⁶/K": 6.6, "mean_Grüneisen_parameter_at_300_K_by_PBEsol": 1.42, "thermal_pressure_coefficient_at_300_K_by_PBEsol_in_MPa/K": 3.24, "Reuss_bulk_modulus_at_300_K_by_PBEsol_in_GPa": "185.9 (and 191.4 at 0 K without vibrations)", "heat_capacity_at_constant_pressure_at_300_K_by_PBEsol_in_J/(K·mol_of_atoms)": 21.3, "volume_at_300_K_with_vibrations_by_PBEsol_in_Å³_per_atom": "15.43 (and 15.32 without them)", "mean_linear_thermal_expansion_at_300_K_in_the_full_quasi-harmonic_approximation_by_PBEsol_in_10⁻⁶/K": 5.9, "share_of_the_positive_part_of_the_expansion_at_300_K_that_modes_with_a_negative_Grüneisen_parameter_cancel_by_PBEsol_in_%": 0}, "structure": {"cell": {"a": 8.09}, "sites": [["Ce", "2a", 0, 0, 0], ["Os", "8c", 0.25, 0.25, 0.25], ["P", "24g", 0, 0.1432, 0.3557]], "relaxed_in": "r²SCAN", "starting_structure": "a calculated one from the Materials Project"}, "notes_on_the_results": {"notes": ["Thermal expansion, quasi-harmonic to first order, in the DFT code with PBEsol, after relaxing the crystal again in that method, to 15.32 Å³ per atom. There it has lost its moments, so these are the phonons of another electronic state. The phonons are frozen waves at one special wavevector, in a supercell of 34 atoms, with the crystal pulled and pushed by up to 0.8%. The wavevectors were chosen by the learned potential PET-OMat, which gives 6.1 × 10⁻⁶/K for the mean coefficient, on a structure that the potential relaxed and DFT didn't. In our tests such a set typically missed a denser one's mean coefficient by 1%, and one time in ten by 4%.", "At 300 K the mean linear coefficient is 5.7 × 10⁻⁶/K. The mean coefficient is 2.3 at 100 K, 4.7 at 200 K, 6.2 at 400 K, 6.5 at 500 K, 6.7 at 700 K, 6.9 at 1000 K and 7.0 at 1300 K, and averages 6.6 from 300 to 1000 K. The modes and the stiffness are kept as at 0 K, so a real crystal's coefficient usually rises further when hot.", "At 300 K the coefficient is the mean Grüneisen parameter, 1.42, times the heat capacity, 2.28 J/(K cm³), over three times the bulk modulus, 188.1 GPa by Reuss's bound, all at the volume that zero-point motion gives at 0 K. The first two multiply to the thermal pressure coefficient, by which the pressure rises at fixed volume: 3.24 MPa/K. The full quasi-harmonic approximation, which lets the crystal soften as it swells and here, as a simplification, takes each frequency as a straight line in the strain, gives 5.9 × 10⁻⁶/K, which is no surer.", "The lowest third of the modes, at 147 cm⁻¹ on average and with 63% of their kinetic energy on Os, have a Grüneisen parameter of 1.27, and add 1.9 × 10⁻⁶/K to the mean coefficient. For the middle third (309 cm⁻¹, 94% on P) those are 1.30 and 1.7, and for the highest (402 cm⁻¹, 98% on P) 1.72 and 2.0. In our test, a finer set of wavevectors typically moved such a parameter by under 0.1, but by up to 0.4, and a frequency by up to 6%. The electrons add 0.1 × 10⁻⁶/K to the mean coefficient. No mode at these wavevectors has a negative Grüneisen parameter.", "Zero-point motion changes the static crystal's volume by +0.44%, and warming to 300 K by a further +0.29%, which makes 15.43 Å³ per atom. That takes the bulk modulus from the static crystal's 191.4 GPa to 185.9. The heat capacity at 300 K is 21.1 J/(K·mol of atoms) at constant volume, and 21.3 at constant pressure. Of each, 0.1 is the electrons'.", "The calculated modes' frequencies follow, in cm⁻¹ at the volume of 0 K, with each one's Grüneisen parameter under an even pressure in brackets. At H: 3 × 79 (2.93), 3 × 112 (0.68), 3 × 129 (0.61), 3 × 167 (0.79), 185 (1.41), 2 × 193 (1.65), 3 × 233 (0.88), 3 × 245 (1.06), 3 × 276 (0.36), 3 × 310 (1.17), 2 × 344 (2.31), 3 × 366 (1.72), 3 × 370 (2.11), 374 (2.17), 3 × 386 (1.84), 3 × 388 (1.59), 2 × 397 (2.19), 400 (2.01), 2 × 410 (1.18), 3 × 417 (1.56), 509 (0.96).", "In DFT the crystal is stable at the wavevectors that were calculated, near the volume that zero-point motion gives it, and hasn't been tested elsewhere. The electrons are smeared by 0.25 eV, which can hide an instability that comes from states near the Fermi level. The crystal is stable throughout the zone in the learned potential PET-OMat, on a structure that the potential relaxed and DFT didn't. Left out are defects, melting and other changes of phase, and any anharmonicity beyond the modes' shift with strain."], "on_the_method": {"caveats": ["The wavevectors were chosen by the learned potential PET-OMat, which gives 6.1 × 10⁻⁶/K for the mean coefficient, on a structure that the potential relaxed and DFT didn't. In our tests such a set typically missed a denser one's mean coefficient by 1%, and one time in ten by 4%.", "For the middle third (309 cm⁻¹, 94% on P) those are 1.30 and 1.7, and for the highest (402 cm⁻¹, 98% on P) 1.72 and 2.0. In our test, a finer set of wavevectors typically moved such a parameter by under 0.1, but by up to 0.4, and a frequency by up to 6%."]}}, "run_times": {"this_calculation": ["PBEsol single point, 13 runs: from 4 s (17 atoms, 6×6×6 k-mesh) to 14 s (34 atoms, 3×3×3 k-mesh, spin-polarised) on 4 vCPUs (AMD EPYC), summing to 84 s.", "PBEsol single point, 6 runs (34 atoms, 48 k-points): 11 to 21 s each on 16 vCPUs, summing to 80 s.", "PBEsol relaxation (34 atoms, 32 k-points, 4 steps): 11 s on 16 vCPUs (AMD EPYC).", "The learned potential PET-OMat, relaxation, and quasi-harmonic phonons in supercells (17-atom unit cell): 93 s on 4 vCPUs (AMD EPYC).", "Together these used 36 vCPU-minutes."]}}